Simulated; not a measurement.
{"formula": "BaAgScSeS2", "space_group": "Cmcm", "property": "refractive index and optical absorption", "method": {"name": "r²SCAN by independent particles, moved to HSE06's gap, without excitons, local fields, phonons or spin–orbit coupling", "program": "dft", "known_error": "In our tests on 54 crystals with direct gaps over 1.2 eV, it missed the refractive index measured below the gap by 3% on average, while Abbe numbers were about a quarter too high, and absorption near the edge was often only half the measured."}, "notes": ["The onsets share the error of HSE06's gap. In our tests on 80 compounds of Cu or Ag, HSE06 missed the measured gap by 0.35 eV on average, and was usually too narrow.", "Coordinates of k are in the reciprocal axes of the conventional cell.", "The remaining notes are on the crystal's structure and ground state.", "r²SCAN puts Cu's and Ag's filled d levels too high, so such a compound's gap is typically 0.6 to 1.1 eV too narrow, and can close."], "caution": "Some of these results are doubtful; see the notes after them.", "structure": {"cell": {"a": 4.047, "b": 13.87, "c": 10.27}, "sites": [["Ag", "4c", 0, 0.463, 0.25], ["Ba", "4c", 0, 0.7563, 0.25], ["Sc", "4a", 0, 0, 0], ["Se", "4c", 0, 0.0794, 0.25], ["S", "8f", 0, 0.3743, 0.0427]], "relaxed_in": "r²SCAN", "starting_structure": "a calculated one from the Open Quantum Materials Database"}, "values": {"refractive_index_at_long_wavelengths": 2.57, "electronic_permittivity": 6.61, "refractive_index_at_589_nm": 2.85, "refractive_index_at_589_nm_by_polarisation": {"along a": 2.95, "along b": 2.7, "along c": 2.91}, "birefringence_at_long_wavelengths": 0.123, "birefringence_at_589_nm": 0.251, "abbe_number": null, "onset_of_direct_absorption_at_1_per_μm_eV": 2.16, "onset_above_band_gap_eV": 0.2, "onset_of_direct_absorption_at_10_per_μm_eV": 3.02, "direct_absorption_at_589_nm_per_μm": 0.23, "efficiency_of_an_ideal_solar_cell_0.5_μm_thick_by_direct_absorption_percent": 14.4}, "ground_state": {"method": "r²SCAN", "program": "dft", "energy_above_hull_meV_per_atom": 94, "magnetic_order": "none"}, "notes_on_the_results": {"notes": ["Every transition is moved up by 0.59 eV, which makes the least direct gap 2.09 eV, as in HSE06. The band gap in HSE06 is 1.96 eV, and without phonons nothing is absorbed between the two.", "The transition across r²SCAN's least direct gap, at the zone-boundary point k = (0, 1, 0), is weak: its Kane energy 2|p|²/m is 0.05 eV, as a mean over polarisations (0.15 along a, 0.00 along b and 0.00 along c). The first transition at that point whose mean Kane energy is 1 eV or more lies 1.39 eV higher.", "Some polarisation reaches 1 per μm at 2.11 eV, and at 2.83 eV all of them do, a spread of 0.72 eV. By axis, it is first reached at 2.11 eV along a, 2.62 eV along b and 2.83 eV along c.", "Up to 9 eV, the mean ε₂, smoothed by 0.1 eV, has peaks of 8.2 at 3.8 eV and 8.4 at 5.3 eV.", "Light of 589 nm lies above the direct gap, so the index there is the real part of a complex one, which we haven't tested and which can change fast with the wavelength. The mean index rises by 0.2247 from 656 to 486 nm, for an Abbe number of 8.3, which doesn't count, since the crystal absorbs at or near those wavelengths.", "Sunlight (AM1.5G) offers 15.4 mA/cm² above the band gap of 1.96 eV, of which a film 500 nm thick on a mirror, with no reflection at its front, absorbs 9.5 by direct transitions. With only the radiative loss of a perfect absorber with that gap, a film's efficiency would be 14.4%."]}, "run_times": {"this_property": ["HSE06 single point with band energies (12 atoms, 81 k-points, bands at 4 k-points): 35 s on 16 vCPUs (AMD EPYC).", "r²SCAN single point with independent-particle optics (12 atoms, 81 k-points, 142 bands, k·p interpolation between the k-points): 74 s on 4 vCPUs (AMD EPYC).", "r²SCAN single point with independent-particle optics (12 atoms, 81 k-points, 1 k-point for the optics, 41 empty bands): 23 s on 4 vCPUs (AMD EPYC).", "Together these used 16 vCPU-minutes."]}}